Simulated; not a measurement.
{"formula": "PdCuSb4", "space_group": "P2_1/c", "property": "Bader charges", "method": {"name": "r²SCAN, with Bader's analysis of the density", "program": "our DFT code", "known_error": "In our tests on over 100 crystals, our DFT code's and VASP's mean charges of an element differed by 0.01 e in the median, and by about 0.3 e at most, in perchlorates, where our DFT code's match a calculation with all the electrons."}, "notes": ["Sites are numbered by element in the order of the structure's list, and are given only where an element's atoms differ by 0.05 e or more.", "A Bader charge is not an oxidation state: in a salt it's usually smaller, and in an alloy it also counts how the atoms share the space.", "Our own script averages the atoms' charges, and gives any maximum of the density on a bond between two like atoms of a non-metal or metalloid to those atoms.", "Electrons between the atoms, as in an electride, count as an atom's unless the density has a maximum there.", "The values leave out spin–orbit coupling."], "values": {"mean_charges_e": {"Pd": -0.55, "Cu": -0.13, "Sb": 0.17}, "charges_of_unlike_sites_e": {"Sb1": 0.2, "Sb2": 0.13}, "mean_basin_volumes_Å3": {"Pd": 19.7, "Cu": 14.9, "Sb": 25.5}}, "structure": {"cell": {"a": 6.469, "b": 6.498, "c": 6.501, "beta": 89.85}, "sites": [["Pd", "2a", 0, 0, 0], ["Cu", "2d", 0.5, 0, 0.5], ["Sb", "4e", 0.1292, 0.1257, 0.6264], ["Sb", "4e", 0.3745, 0.6301, 0.6287]], "relaxed_in": "r²SCAN", "starting_structure": "a calculated one from the Alexandria database"}, "ground_state": {"method": "r²SCAN", "program": "our DFT code", "energy_above_hull_meV_per_atom": 61, "magnetic_order": "none"}, "run_times": {"this_property": ["Our DFT code, r²SCAN single point with Bader charges (12 atoms, 320 k-points): 18 s on 16 vCPUs (AMD EPYC)."]}}